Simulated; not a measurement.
{"material": "amorphous SiO₂/largely crystalline HfO₂ with an oxide layer of 75% Pr and 25% Ba", "family": "dipole layers between amorphous silica and largely crystalline hafnia", "design": {"dopant": "Ba", "codopant": "Pr", "share": 75}, "added_cations_1e14_per_cm2": {"Ba": 1.81, "Pr": 5.44}, "method": "Learned potentials made this structure. NEP89 quenched the two films, and PET-MAD relaxed them, and then, with every mass set to 25 u, melted the middle of the stack at 5000 K, held it at 3200 K for 4.5 ps, cooled it to 1400 K in 9 ps and then to 100 K, and relaxed it. r²SCAN in our DFT code at 500 eV (PAW, Γ point, dipole correction) then relaxed it for up to 12 steps, towards 0.12 eV/Å. Atoms tagged 0 stayed where the potentials put them, and those tagged 2 moved as one body. The undoped stacks' and crystalline oxides' values were calculated beforehand in our DFT code, with the same PAW files. A threshold shift is the vacuum step of a blank, which is the same stack with a layer of HfO₂, less this stack's. The learned potential is poor for open 4f shells, so it melted La in place of Pr, and only the DFT relaxation tells the two apart. There Pr is trivalent, with its 4f electrons held in the core, so their levels are left out of the gap.", "check_against_measurements": "This method missed its check: for six elements, differences between mean shifts were 0.32 V off, where 0.25 was allowed and predicting no change gives 0.44. That supports a large change's direction, and not its size. The other quantities are unchecked. No measured shift was compared for Ba. No measured shift was compared for Pr.", "limits": "There is no silicon channel, gate metal or fixed charge, and the layer was put at the interface by hand. The potentials have no explicit long-range electrostatics. PET-MAD's energies favour large dipoles more than r²SCAN's do, so it probably exaggerates differences between layers. The slab's free faces can set its gap. The melt's height is fixed by an assumed volume for each oxide, which the added thickness mostly repeats.", "note": "This is one small glass. Its step scatters from glass to glass by 0.6 to 1.2 V, depending on the layer, so only the mean of many is a prediction. A state's shares are as our DFT code divides it among the atoms, and another division would give other shares.", "caution": "Some of these results are doubtful; see the notes after them.", "zero_of_the_shifts": "The blank only adds HfO₂ to HfO₂, which should shift nothing, yet its vacuum step lies 0.26 ± 0.05 V from that of the stack with no layer, for an unknown cause. So the zero of these shifts is unsure by about that much, and those from the blank were mostly more negative than the measured ones.", "threshold_shift_of_all_cells_V": {"mean": -0.905, "standard_error": 0.081, "cells": 128, "mean_from_the_stack_with_no_layer": -0.641}, "r2SCAN": {"vacuum_step_hafnia_less_silica_eV": -1.734, "slab_gap_eV": 4.033, "highest_filled_state_shares": {"O": 0.95, "Si": 0.03, "Hf": 0.0, "Pr": 0.02, "Ba": 0.0}, "lowest_empty_state_shares": {"O": 0.48, "Si": 0.01, "Hf": 0.46, "Pr": 0.05, "Ba": 0.01}, "threshold_shift_V": 0.273, "largest_force_left_eV_per_angstrom": 0.069, "dopants": {"Ba": {"effective_coordination_number": 5.83, "oxygen_bond_angstrom": 2.752, "share_of_its_oxygens_on_Si": 0.58, "share_of_its_oxygens_on_Hf": 0.42}, "Pr": {"effective_coordination_number": 4.99, "oxygen_bond_angstrom": 2.385, "share_of_its_oxygens_on_Si": 0.59, "share_of_its_oxygens_on_Hf": 0.44}}, "Si_O_Si_bridges": 40, "oxygens_on_one_Si": 16, "O_O_bonds": 0}, "structure_from_the_learned_potentials": {"cell_angstrom": [10.5, 10.5, 30.0], "elements": "O Si O O O O O O O O O O O Si Si Si O O Si Si O O O O Si Si O Si Si O Si O Si O O O O Si O Si Si O O O Si O O O O O Si O O O O O O O Si O Si O Si O O Si Si Si Si O O O Hf O O Hf Hf O O O O O O O O O O O O Hf O O O Hf O Hf O O O O O O Hf O Hf O O Hf Hf Hf O O Hf O O O Hf Hf O O O O Hf O Hf Hf O Hf O Hf O Hf O O Hf Hf O O O Hf O O O Hf O Pr O Pr O Pr O Pr Pr O Ba O O Ba O Pr O O O", "tags": "0110011100010000110011011111000110010011100000101001011000011110001100111112112222211121222111121121222111221121222211221121212211222112221112121111111111111111111", "positions_angstrom": [[9.02, 7.674, 6.311], [8.8, 8.505, 16.39], [3.247, 7.86, 10.833], [6.569, 7.898, 8.921], [5.704, 0.952, 7.963], [4.551, 10.233, 10.959], [7.686, 8.81, 17.567], [2.758, 1.789, 9.844], [7.184, 9.766, 6.374], [5.627, 4.313, 5.745], [6.888, 3.154, 7.63], [3.564, 2.003, 12.515], [9.786, 10.264, 6.271], [10.114, 6.482, 6.649], [3.222, 9.884, 6.592], [6.782, 3.162, 6.002], [2.419, 9.888, 16.164], [1.438, 3.198, 11.541], [4.653, 4.762, 7.011], [9.652, 3.538, 6.286], [5.709, 6.014, 10.646], [0.574, 7.738, 10.616], [3.261, 10.345, 8.143], [6.147, 4.313, 12.603], [3.749, 6.359, 14.234], [1.946, 7.079, 10.174], [1.906, 10.0, 10.498], [0.502, 6.178, 13.967], [9.175, 4.836, 8.908], [6.327, 1.685, 5.511], [5.993, 0.391, 6.439], [6.967, 10.337, 9.956], [5.908, 0.694, 10.822], [0.166, 2.249, 6.144], [3.303, 5.57, 6.586], [0.145, 5.162, 12.712], [5.41, 5.811, 7.977], [2.508, 6.942, 7.004], [5.7, 2.176, 10.036], [4.978, 4.986, 11.723], [7.664, 8.931, 9.616], [2.224, 7.022, 8.596], [3.272, 8.268, 6.511], [9.987, 6.098, 8.241], [8.67, 9.215, 6.802], [1.891, 0.118, 5.97], [10.101, 7.735, 17.084], [4.352, 3.371, 7.848], [10.477, 0.546, 13.675], [10.084, 5.055, 5.839], [0.534, 0.724, 6.674], [9.859, 4.468, 10.338], [1.067, 7.062, 6.292], [6.527, 1.011, 12.251], [4.178, 5.998, 12.721], [8.748, 9.251, 8.423], [8.274, 3.358, 5.43], [9.363, 3.619, 7.869], [5.638, 2.512, 8.436], [3.958, 4.007, 10.933], [9.698, 0.868, 15.045], [4.465, 7.668, 14.802], [0.688, 4.606, 11.284], [4.597, 10.316, 5.871], [0.81, 0.624, 8.303], [6.348, 6.304, 9.177], [2.981, 2.716, 11.188], [3.227, 9.394, 11.372], [2.168, 0.381, 9.193], [7.698, 5.417, 9.172], [8.304, 8.367, 10.991], [1.834, 5.537, 10.658], [0.032, 7.887, 19.081], [7.112, 8.79, 20.757], [7.28, 0.731, 20.105], [1.872, 0.732, 24.137], [1.955, 10.393, 20.474], [6.822, 6.013, 20.384], [3.621, 7.131, 24.569], [3.621, 9.938, 24.51], [7.12, 9.94, 24.517], [7.123, 1.881, 24.568], [3.622, 4.688, 24.515], [3.59, 6.249, 17.609], [7.137, 3.542, 20.935], [10.476, 5.349, 15.283], [8.862, 4.735, 22.561], [9.513, 9.913, 15.898], [8.87, 7.456, 22.754], [8.871, 0.734, 24.14], [5.37, 9.983, 22.556], [8.725, 4.018, 18.507], [3.789, 5.987, 20.455], [5.446, 10.252, 20.224], [0.021, 8.776, 20.912], [1.872, 5.982, 24.142], [6.705, 3.984, 16.017], [0.38, 1.485, 16.076], [8.86, 9.983, 22.556], [9.904, 9.936, 18.701], [7.119, 4.69, 24.523], [5.37, 4.734, 22.56], [5.373, 0.733, 24.141], [2.055, 3.75, 18.762], [5.402, 4.646, 20.518], [3.501, 8.821, 20.88], [3.621, 1.879, 24.567], [0.122, 3.319, 23.042], [0.958, 10.465, 17.329], [1.932, 4.747, 20.439], [1.869, 4.73, 22.559], [0.234, 0.964, 20.834], [3.623, 8.568, 23.039], [1.872, 2.204, 22.75], [5.372, 7.456, 22.756], [1.869, 9.979, 22.554], [3.354, 7.484, 19.243], [8.671, 4.767, 20.324], [0.119, 9.938, 24.507], [0.122, 7.131, 24.567], [4.795, 0.666, 15.044], [1.884, 8.962, 18.802], [0.122, 8.568, 23.038], [5.05, 0.761, 18.427], [7.122, 3.324, 23.044], [9.105, 10.454, 20.553], [7.123, 7.132, 24.57], [3.622, 3.319, 23.041], [0.056, 4.108, 20.85], [5.133, 4.772, 16.936], [0.123, 1.879, 24.566], [8.87, 5.985, 24.145], [5.374, 2.206, 22.756], [8.958, 6.668, 19.326], [6.995, 7.57, 19.092], [5.373, 5.984, 24.146], [8.872, 2.207, 22.754], [0.12, 4.689, 24.513], [1.977, 1.05, 18.61], [3.646, 2.303, 18.844], [3.604, 3.462, 20.843], [1.872, 7.453, 22.752], [1.415, 6.452, 19.41], [7.121, 8.573, 23.042], [4.05, 5.059, 15.194], [8.5, 5.387, 16.655], [6.434, 6.194, 17.653], [1.98, 4.742, 16.676], [8.097, 7.505, 15.349], [2.525, 0.876, 14.237], [2.092, 6.382, 14.297], [10.356, 9.255, 11.991], [6.125, 2.312, 13.961], [3.701, 0.883, 20.554], [7.784, 6.538, 12.76], [2.634, 9.546, 12.852], [5.144, 8.546, 18.87], [7.377, 1.868, 17.745], [10.26, 7.54, 13.554], [4.732, 9.36, 16.303], [8.304, 1.646, 15.081], [3.694, 3.137, 16.9], [5.309, 3.698, 18.742]]}, "structure_after_r2SCAN": {"cell_angstrom": [10.5, 10.5, 30.0], "elements": "O Si O O O O O O O O O O O Si Si Si O O Si Si O O O O Si Si O Si Si O Si O Si O O O O Si O Si Si O O O Si O O O O O Si O O O O O O O Si O Si O Si O O Si Si Si Si O O O Hf O O Hf Hf O O O O O O O O O O O O Hf O O O Hf O Hf O O O O O O Hf O Hf O O Hf Hf Hf O O Hf O O O Hf Hf O O O O Hf O Hf Hf O Hf O Hf O Hf O O Hf Hf O O O Hf O O O Hf O Pr O Pr O Pr O Pr Pr O Ba O O Ba O Pr O O O", "tags": "0110011100010000110011011111000110010011100000101001011000011110001100111112112222211121222111121121222111221121222211221121212211222112221112121111111111111111111", "positions_angstrom": [[9.02, 7.674, 6.311], [8.395, 8.405, 16.082], [3.178, 7.862, 10.872], [6.569, 7.898, 8.921], [5.704, 0.952, 7.963], [4.485, 10.227, 10.935], [7.208, 8.628, 17.223], [2.727, 1.777, 9.864], [7.184, 9.766, 6.374], [5.627, 4.313, 5.745], [6.888, 3.154, 7.63], [3.526, 2.05, 12.543], [9.786, 10.264, 6.271], [10.114, 6.482, 6.649], [3.222, 9.884, 6.592], [6.782, 3.162, 6.002], [2.071, 9.717, 15.943], [1.402, 3.198, 11.576], [4.653, 4.762, 7.011], [9.652, 3.538, 6.286], [5.646, 6.02, 10.626], [0.519, 7.684, 10.568], [3.261, 10.345, 8.143], [5.994, 4.348, 12.588], [3.472, 6.178, 14.132], [1.91, 7.064, 10.168], [1.85, 9.982, 10.474], [0.257, 6.196, 13.925], [9.175, 4.836, 8.908], [6.327, 1.685, 5.511], [5.993, 0.391, 6.439], [6.906, 10.328, 9.871], [5.869, 0.652, 10.779], [0.166, 2.249, 6.144], [3.303, 5.57, 6.586], [0.021, 5.169, 12.66], [5.41, 5.811, 7.977], [2.508, 6.942, 7.004], [5.685, 2.159, 10.035], [4.848, 4.989, 11.662], [7.645, 8.947, 9.588], [2.224, 7.022, 8.596], [3.272, 8.268, 6.511], [9.987, 6.098, 8.241], [8.67, 9.215, 6.802], [1.891, 0.118, 5.97], [9.854, 7.956, 16.774], [4.352, 3.371, 7.848], [10.246, 0.587, 13.478], [10.084, 5.055, 5.839], [0.534, 0.724, 6.674], [9.83, 4.426, 10.328], [1.067, 7.062, 6.292], [6.52, 0.883, 12.201], [3.883, 5.899, 12.602], [8.748, 9.251, 8.423], [8.274, 3.358, 5.43], [9.363, 3.619, 7.869], [5.638, 2.512, 8.436], [3.914, 3.971, 10.823], [9.371, 0.868, 14.797], [4.285, 7.373, 14.78], [0.649, 4.599, 11.272], [4.597, 10.316, 5.871], [0.81, 0.624, 8.303], [6.348, 6.304, 9.177], [2.939, 2.715, 11.189], [3.155, 9.405, 11.384], [2.168, 0.381, 9.193], [7.698, 5.417, 9.172], [8.275, 8.411, 10.971], [1.799, 5.512, 10.639], [-0.486, 7.67, 18.809], [6.558, 8.503, 20.441], [6.709, 0.483, 19.857], [1.312, 0.454, 23.836], [1.407, 10.154, 20.174], [6.284, 5.75, 19.994], [3.061, 6.853, 24.268], [3.061, 9.66, 24.209], [6.56, 9.662, 24.216], [6.563, 1.604, 24.267], [3.062, 4.411, 24.214], [3.139, 5.939, 17.395], [6.584, 3.301, 20.635], [10.128, 5.34, 15.187], [8.302, 4.458, 22.26], [8.914, 9.884, 15.524], [8.311, 7.179, 22.453], [8.311, 0.457, 23.839], [4.81, 9.706, 22.255], [8.167, 3.706, 18.219], [3.238, 5.733, 20.201], [4.896, 9.982, 19.946], [-0.551, 8.51, 20.624], [1.312, 5.705, 23.841], [6.232, 3.691, 15.811], [0.056, 1.28, 15.907], [8.301, 9.706, 22.255], [9.368, 9.765, 18.484], [6.56, 4.413, 24.222], [4.811, 4.457, 22.26], [4.813, 0.456, 23.84], [1.519, 3.485, 18.472], [4.844, 4.382, 20.224], [2.983, 8.56, 20.589], [3.062, 1.601, 24.266], [-0.437, 3.042, 22.741], [0.457, 10.086, 16.996], [1.388, 4.49, 20.134], [1.309, 4.453, 22.258], [-0.298, 0.734, 20.609], [3.064, 8.291, 22.738], [1.313, 1.927, 22.449], [4.812, 7.178, 22.455], [1.309, 9.702, 22.254], [2.828, 7.218, 18.974], [8.109, 4.507, 19.984], [-0.44, 9.661, 24.206], [-0.437, 6.853, 24.266], [4.575, 0.604, 14.968], [1.366, 8.693, 18.542], [-0.438, 8.29, 22.737], [4.512, 0.457, 18.148], [6.562, 3.047, 22.744], [8.567, 10.247, 20.279], [6.563, 6.855, 24.269], [3.063, 3.042, 22.74], [-0.502, 3.889, 20.535], [4.672, 4.522, 16.7], [-0.436, 1.602, 24.266], [8.31, 5.707, 23.844], [4.814, 1.929, 22.455], [8.452, 6.393, 18.812], [6.492, 7.337, 18.737], [4.813, 5.706, 23.845], [8.312, 1.93, 22.453], [-0.439, 4.411, 24.212], [1.418, 0.739, 18.336], [3.057, 2.005, 18.511], [3.055, 3.205, 20.554], [1.312, 7.176, 22.451], [0.881, 6.2, 19.096], [6.561, 8.296, 22.741], [3.624, 4.757, 14.959], [7.994, 5.088, 16.355], [5.969, 5.953, 17.3], [1.552, 4.523, 16.406], [7.838, 7.243, 15.135], [2.323, 0.937, 14.27], [1.832, 6.35, 14.298], [10.293, 9.255, 11.922], [5.827, 2.258, 13.778], [3.154, 0.627, 20.274], [7.742, 6.445, 12.549], [2.536, 9.615, 12.847], [4.622, 8.264, 18.548], [6.873, 1.538, 17.429], [10.075, 7.576, 13.506], [4.36, 9.205, 16.132], [8.078, 1.799, 14.844], [3.112, 2.763, 16.557], [4.736, 3.42, 18.446]]}, "notes_on_the_results": {"known_limit": "Where our DFT code holds a lanthanide's 4f shell in the core, it uses pslibrary's PAW files with an added f projector. That projector was set by agreement with VASP, so a repeat in VASP isn't wholly independent. "}, "run_times": ["melt and quench of 2 cells with the learned potential PET-MAD, 64 runs (163 atoms): 4,009 to 5,451 s each on 4 vCPUs (AMD EPYC).", "r²SCAN relaxation in our DFT code, 128 runs (163 atoms): 138 to 1,197 s each on 16 vCPUs (AMD EPYC, Intel Xeon).", "HSE06 single point in our DFT code, 4 runs (163 atoms): 580 to 788 s each on 16 vCPUs (AMD EPYC)."]}